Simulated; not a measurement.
{"formula": "K7SrBi2B15O30", "space_group": "R32", "property": "orbital make-up of the electronic states", "method": {"name": "r²SCAN, with Löwdin's projections of the states", "program": "our DFT code", "known_error": "In our tests on 61 crystals, our DFT code and VASP agreed within 0.05 eV on a centre and 1 point on a share nine times in ten, but another choice of orbitals often changes a share by 10 to 60% of itself, and typically moves a centre by 0.1 eV, or by 0.3 for an early metal's d and 0.7 for a metal's p."}, "notes": ["Our DFT code projects the states on free atoms' orbitals, made orthogonal by Löwdin's method, and our own script averages over energy, so counts and shares are approximate.", "A shell's centre is the mean energy of the middle 80% of its filled states, over all its element's atoms, and its marks are the means around their 10% and 90% points. Its count includes its share of the bonds, so a formally empty shell has one too.", "What a shell has below the lowest energy that is counted, as in the 2s bands of N, O and F, is left out, so its count can be short.", "Energies are from the valence-band top, and states are counted down to −12 eV, or −17 for K 3p and Bi 6s. A shell may have gaps between its marks, so its centre is a mean and needn't be a level. Weight in a distant band can pull a mark far out, and the centre too.", "The shares of the highest filled and the lowest empty state are means over any states that are degenerate with them. Those within 0.3 eV can differ, since a flatter band nearby can outweigh that state.", "The empty d shell of Sr is projected on for the shares, and not for the counts.", "The d shell of Sr is wide enough to take in part of the neighbours' states, so its weight in the filled states can be too high.", "These states are calculated without spin–orbit coupling, which would split Bi 6p.", "The remaining notes are on the crystal's structure and ground state.", "With spin–orbit coupling a gap in r²SCAN is usually too narrow, so it needn't be nearer the real one than the gap without."], "caution": "Some of these results are doubtful; see the notes after them.", "values": {"filled_shells": {"K 3p": {"electrons_per_atom": 6.0, "centre_eV": -12.6, "lower_mark_eV": -12.7, "upper_mark_eV": -12.5}, "Bi 6s": {"electrons_per_atom": 1.8, "centre_eV": -8.08, "lower_mark_eV": -10.3, "upper_mark_eV": -0.3}, "Bi 6p": {"electrons_per_atom": 1.2, "centre_eV": -4.57, "lower_mark_eV": -6.5, "upper_mark_eV": -2.3}, "B 2p": {"electrons_per_atom": 1.1, "centre_eV": -5.73, "lower_mark_eV": -8.1, "upper_mark_eV": -3.2}, "O 2p": {"electrons_per_atom": 5.0, "centre_eV": -3.75, "lower_mark_eV": -7.9, "upper_mark_eV": -1.7}}, "shares_within_0.3_eV_of_the_valence_band_top_percent": {"O 2p": 76, "Bi 6s": 17, "B 2p": 2, "the rest": 5}, "shares_within_0.3_eV_of_the_conduction_band_bottom_percent": {"O 2p": 4, "B 2p": 3, "Bi 6p": 3, "Sr 4d": 2, "Bi 6s": 2, "the rest": 87}, "shares_of_the_highest_filled_state_percent": {"O 2p": 78, "Bi 6s": 16, "B 2p": 2, "the rest": 3}, "shares_of_the_lowest_empty_state_percent": {"Bi 6s": 3, "O 2p": 2, "Sr 4d": 2, "B 2p": 2, "the rest": 91}}, "structure": {"cell": {"a": 13.381, "c": 15.277}, "sites": [["K", "3a", 0, 0, 0], ["K", "9d", 0.5103, 0, 0], ["K", "9e", 0.5272, 0, 0.5], ["Sr", "3b", 0, 0, 0.5], ["Bi", "6c", 0, 0, 0.2659], ["B", "9d", 0.2496, 0, 0], ["B", "18f", 0.0831, 0.5229, 0.2828], ["B", "18f", 0.0966, 0.5332, 0.8008], ["O", "18f", 0.0104, 0.1897, 0.0776], ["O", "18f", 0.0199, 0.5202, 0.2092], ["O", "18f", 0.0316, 0.4359, 0.344], ["O", "18f", 0.0553, 0.9129, 0.6243], ["O", "18f", 0.0575, 0.8797, 0.1973]], "relaxed_in": "r²SCAN", "starting_structure": "a measured one from the Crystallography Open Database"}, "ground_state": {"method": "r²SCAN", "program": "our DFT code", "energy_above_hull_meV_per_atom": 11, "magnetic_order": "none"}, "notes_on_the_results": {"notes": ["The highest energy at which K 3p holds most of the states is −12.43 eV, and the next band begins 2.00 eV above that.", "The rest of the states lies in shells that aren't named, such as most elements' outer s, or in no orbital, as between the atoms. At the conduction-band bottom it is so large that the named shells are a poor description. Most metals' empty p shells aren't projected on, so their neighbours' counts and shares take in part of that weight.", "The remaining notes are on the crystal's structure and ground state.", "The ground state's band edges weren't searched for again with spin–orbit coupling, so its gap with that may be too wide.", "Without spin–orbit coupling, a wide gap in r²SCAN of an oxide of Bi is typically within about 10% of the measured edge of absorption."]}, "run_times": {"this_property": ["Our DFT code, r²SCAN single point with density of states, 2 runs (55 atoms, 3×3×3 k-mesh, 6×6×6 k-mesh for the density of states): 1.7 to 2.6 min each on 16 vCPUs (AMD EPYC).", "Of these, the runs added for the analysis of the shells (methods run: r²SCAN) used 42 vCPU-minutes.", "Of these, the runs added for the analysis of the band edges (methods run: r²SCAN) used 27 vCPU-minutes.", "A calculation may also rest on runs that weren't added for it."]}}